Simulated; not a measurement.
{"formula": "SrMg2PtSi", "space_group": "I4mm", "property": "electric field gradients and quadrupole couplings", "method": {"name": "r²SCAN", "program": "dft", "known_error": "These runs use's own PAW data, which differ from the ground state's."}, "notes": ["The gradients are for atoms at rest. Vzz is the tensor's principal value of largest size. A coupling is the size of eQVzz/h, for the isotope's tabulated quadrupole moment Q (Stone, IAEA, INDC(NDS)-0833, 2021).", "Spin–orbit coupling is left out, which can move the gradients at and beside Pt. In our tests it moved some heavy elements' by next to nothing, and Bi's in Bi₂Se₃ by over half.", "We haven't compared a gradient at Pt with measurement, so the known error doesn't cover it."], "caution": "Some of these results are doubtful; see the notes after them.", "values": {"sites": {"Sr": {"Vzz_1e21_V_per_m2": 6.55, "asymmetry": 0.0, "isotope": "87Sr", "quadrupole_coupling_size_MHz": 48.3, "highest_NQR_line_MHz": 8.05}, "Mg": {"Vzz_1e21_V_per_m2": -0.79, "asymmetry": 0.82, "isotope": "25Mg", "quadrupole_coupling_size_MHz": 3.78, "highest_NQR_line_MHz": 1.03}, "Pt": {"Vzz_1e21_V_per_m2": -20.2, "asymmetry": 0.0, "Vzz_axis": "along c (towards a neighbouring Si)"}, "Si": {"Vzz_1e21_V_per_m2": 0.85, "asymmetry": 0.0}}}, "structure": {"cell": {"a": 4.459, "c": 11.138}, "sites": [["Sr", "2a", 0, 0, 0], ["Mg", "4b", 0, 0.5, 0.2469], ["Pt", "2a", 0, 0, 0.387], ["Si", "2a", 0, 0, 0.5998]], "relaxed_in": "r²SCAN", "starting_structure": "a calculated one from the Open Quantum Materials Database"}, "ground_state": {"method": "r²SCAN", "program": "dft", "energy_above_hull_meV_per_atom": 68, "magnetic_order": "none"}, "notes_on_the_results": {"notes": ["By Löwdin's projections in the DFT code, Pt's d orbitals hold 9.34 electrons, and dxy + dx²−y² − (dxz + dyz)/2 − dz² is +0.12, with z along the axis of Vzz. These counts move charge from anions to cations, so they compare only between sites with like neighbours, and to about 0.03 electron. A positive imbalance makes Vzz more positive, but uneven p orbitals, which aren't counted, often outweigh it.", "The gradient at Pt is what is left of large parts that cancel.", "At Sr, Mg and Si, a coarser mesh of k-points may change the gradient by up to a quarter, or by 0.04 × 10²¹ V/m² where it is small.", "Where the asymmetry is near 1, Vzz's sign and axis say little."]}, "run_times": {"this_property": ["r²SCAN single point with electric field gradients (5 atoms, 3,888 k-points): 63 s on 4 vCPUs (Intel Xeon).", "r²SCAN single point with electric field gradients on a coarser k-mesh as a check (5 atoms, 1,600 k-points): 25 s on 4 vCPUs (Intel Xeon).", "r²SCAN single point (5 atoms, 864 k-points): 17 s on 4 vCPUs (AMD EPYC).", "Together these used 7.0 vCPU-minutes."]}}